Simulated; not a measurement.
{"formula": "Sc8Ga2Bi", "space_group": "C2/m", "property": "magnetic ground state among collinear orders", "method": {"name": "r²SCAN", "program": "dft", "known_error": "On metals with no moment on V to Ni or in an f shell in our tests, it told rightly whether a magnet has a net moment or is an antiferromagnet in 4 of 7, gave moments to 7 of 18 that have no magnetic order, and made weak magnets' moments several times too large. Its competing phases and elements may have used any of our builds. Put on one zero, their energies agreed within 0.13 meV per atom in nine of ten, but about one magnetic run in fifty ended in another state."}, "notes": ["The moments are spins alone, and a site's is that within a sphere whose radius is about 0.4 of its atom's shortest bond.", "A label such as Sc1 counts that element's sites, in the structure's order.", "The values with spin–orbit coupling rest on a further run, with no atom moved and the spins started along c. All the others leave it out."], "caution": "Some of these results are doubtful; see the notes after them.", "structure": {"cell": {"a": 15.788, "b": 4.516, "c": 7.537, "beta": 114.61}, "sites": [["Sc", "4i", 0.0996, 0, 0.4669], ["Sc", "4i", 0.1816, 0, 0.9304], ["Sc", "4i", 0.3317, 0, 0.753], ["Sc", "4i", 0.4559, 0, 0.2651], ["Ga", "4i", 0.2916, 0, 0.3347], ["Bi", "2a", 0, 0, 0]], "relaxed_in": "r²SCAN", "starting_structure": "a calculated one from the Alexandria database"}, "values": {"magnetic_order": "antiferromagnetic", "kind_of_order_is_decided_in_this_method": false, "net_moment_μB_per_formula_unit": 0.0, "site_moments_μB": {"Sc1": [0.29, -0.29], "Sc2": [0.03, -0.03], "Sc3": [0.22, -0.22], "Sc4": [0.3, -0.3]}, "with_spin_orbit": {"sizes_of_spin_moments_μB": {"Sc": {"from": 0.03, "to": 0.3}}}, "without_it_on_the_same_k_points": {"sizes_of_spin_moments_μB": {"Sc": {"from": 0.03, "to": 0.3}}}, "list_of_orders": [{"order": "the ground state's order (spins opposed in all of the Sc3–Sc4 pairs at 3.55 Å)", "energy_meV_per_magnetic_atom": -2.3}, {"order": "parallel spins", "energy_meV_per_magnetic_atom": 0}, {"order": "no moments", "energy_meV_per_magnetic_atom": 8.4}]}, "ground_state": {"method": "r²SCAN", "program": "dft", "energy_above_hull_meV_per_atom": 76}, "notes_on_the_results": {"notes": ["By their coarse meshes of k-points, the list's energies can be several meV off.", "The magnetic order is undecided, since the lowest states are too close to rank with confidence. One of them has a net moment of 2.4 μB per formula unit, and the values are for another. Spins are parallel out to 3.41 Å, and opposed in all of the Sc3–Sc4 pairs at 3.53 Å and in none of the Sc3–Sc3 pairs at 4.25 Å. The spins form (001) layers 1.7 to 3.5 Å apart, three up and three down. DFT often gives a metal weak moments that the real one lacks, so this one's may not be real.", "This is the lowest state found from nine collinear starts. The list's distances and energies, per magnetic atom, are from rougher runs with fewer k-points, on the structure relaxed from parallel spins. With the two compared states relaxed and with the full k-points, this state lies 3.2 meV per magnetic atom below parallel spins. The atoms that count as magnetic here are 3/4 of the Sc."]}}